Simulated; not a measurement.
{"formula": "HgV2Te4", "space_group": "C2/m", "property": "band gap", "method": {"name": "HSE06, without phonons or spin–orbit coupling", "program": "dft", "known_error": "In our tests HSE06 left no gap in two magnets that are measured to have one of about 1 eV or more."}, "notes": ["The calculation keeps the crystal's symmetry, so it could miss a gap that needs orbitals or charges to order, or atoms to pair.", "The remaining notes are on the crystal's structure and ground state.", "r²SCAN+rVV10 can give a metal moments that are too large, or that the real one lacks, and can choose the wrong order."], "values": {"band_gap_eV": 0.0}, "structure": {"cell": {"a": 14.97, "b": 3.824, "c": 6.604, "beta": 88.37}, "sites": [["Hg", "2a", 0, 0, 0], ["V", "4i", 0.2559, 0, 0.2922], ["Te", "4i", 0.1296, 0, 0.5846], ["Te", "4i", 0.3452, 0, 0.9204]], "relaxed_in": "r²SCAN+rVV10", "starting_structure": "a calculated one from the Alexandria database"}, "ground_state": {"method": "r²SCAN+rVV10", "program": "dft", "energy_above_hull_meV_per_atom": 91, "band_gap_eV": 0.0, "band_gap_with_spin_orbit_eV": 0.0, "magnetic_order": "antiferromagnetic"}, "run_times": {"this_property": ["HSE06 single point with band energies, 2 runs (14 atoms, 40 k-points, bands at 7 k-points, spin-polarised): 39 to 92 s each on 32 vCPUs.", "PBEsol+U single point, 6 runs (14 atoms, 8 k-points, spin-polarised): 10 to 25 s each on 4 vCPUs (Intel Xeon), summing to 88 s.", "PBEsol+U search for the lowest filling of the orbitals (14 atoms, 8 k-points, spin-polarised, light settings): 2.9 min on 4 vCPUs (Intel Xeon).", "Together these used 87 vCPU-minutes."]}}